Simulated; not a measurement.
{"material": "amorphous SiO₂/largely crystalline HfO₂ with an oxide layer of 50% Ta and 50% V", "family": "dipole layers between amorphous silica and largely crystalline hafnia", "design": {"dopant": "Ta", "codopant": "V", "share": 50}, "added_cations_1e14_per_cm2": {"Ta": 3.63, "V": 3.63}, "method": "Learned potentials made this structure. NEP89 quenched the two films, and PET-MAD relaxed them, and then, with every mass set to 25 u, melted the middle of the stack at 5000 K, held it at 3200 K for 4.5 ps, cooled it to 1400 K in 9 ps and then to 100 K, and relaxed it. r²SCAN at 500 eV (PAW, Γ point, dipole correction) then relaxed it for up to 12 steps, towards 0.12 eV/Å. Atoms tagged 0 stayed where the potentials put them, and those tagged 2 moved as one body. The undoped stacks' and crystalline oxides' values were calculated beforehand in the DFT code, with the same PAW files. A threshold shift is the vacuum step of a blank, which is the same stack with a layer of HfO₂, less this stack's.", "check_against_measurements": "This method missed its check: for six elements, differences between mean shifts were 0.32 V off, where 0.25 was allowed and predicting no change gives 0.44. That supports a large change's direction, and not its size. The other quantities are unchecked. No measured shift was compared for V.", "limits": "There is no silicon channel, gate metal or fixed charge, and the layer was put at the interface by hand. The potentials have no explicit long-range electrostatics. PET-MAD's energies favour large dipoles more than r²SCAN's do, so it probably exaggerates differences between layers. The slab's free faces can set its gap. The melt's height is fixed by an assumed volume for each oxide, which the added thickness mostly repeats.", "note": "This is one small glass. Its step scatters from glass to glass by 0.6 to 1.2 V, depending on the layer, so only the mean of many is a prediction. A state's shares are as the DFT code divides it among the atoms, and another division would give other shares.", "zero_of_the_shifts": "The blank only adds HfO₂ to HfO₂, which should shift nothing, yet its vacuum step lies 0.26 ± 0.05 V from that of the stack with no layer, for an unknown cause. So the zero of these shifts is unsure by about that much, and those from the blank were mostly more negative than the measured ones.", "threshold_shift_of_all_cells_V": {"mean": -0.324, "standard_error": 0.056, "cells": 124, "mean_from_the_stack_with_no_layer": -0.07}, "r2SCAN": {"vacuum_step_hafnia_less_silica_eV": -0.665, "slab_gap_eV": 1.711, "highest_filled_state_shares": {"O": 0.95, "Si": 0.0, "Hf": 0.05, "V": 0.0, "Ta": 0.0}, "lowest_empty_state_shares": {"O": 0.27, "Si": 0.01, "Hf": 0.02, "V": 0.69, "Ta": 0.01}, "threshold_shift_V": -0.701, "largest_force_left_eV_per_angstrom": 0.109, "dopants": {"Ta": {"effective_coordination_number": 5.29, "oxygen_bond_angstrom": 1.956, "share_of_its_oxygens_on_Si": 0.14, "share_of_its_oxygens_on_Hf": 0.68}, "V": {"effective_coordination_number": 3.88, "oxygen_bond_angstrom": 1.721, "share_of_its_oxygens_on_Si": 0.25, "share_of_its_oxygens_on_Hf": 0.38}}, "Si_O_Si_bridges": 44, "oxygens_on_one_Si": 8, "O_O_bonds": 0}, "structure_from_the_learned_potentials": {"cell_angstrom": [10.5, 10.5, 30.0], "elements": "O O O O O Si Si O Si Si Si Si O O O O O O Si O O O Si O Si Si O Si Si O O O O O O Si O O O O Si O O O O Si Si Si O O O Si Si Si O O O O O O O Si O O O Si O O Si Si O O Hf O O O Hf Hf O O O O Hf O O Hf O O Hf O Hf O O O Hf O O O O O Hf Hf O O O O O O O Hf O O O O O O O Hf Hf Hf Hf O O O O O Hf O O Hf Hf O O Hf Hf O O Hf Hf O Hf Hf O O O V O O O O V O O Ta O O O Ta V O O Ta O V O O O O O O O Ta", "tags": "0001110111010010110000111011001110100011000101001010110000100111100011111221121121211121112222111222211222222112111211222111222222121121121112211111111111111111111111111111", "positions_angstrom": [[0.65, 7.372, 8.659], [7.923, 1.244, 8.888], [8.606, 9.774, 5.875], [4.164, 1.622, 12.352], [2.756, 10.363, 10.887], [7.522, 7.093, 10.038], [7.054, 9.508, 6.317], [6.43, 8.215, 10.484], [8.112, 2.824, 9.24], [6.254, 4.643, 10.83], [3.577, 5.791, 7.25], [3.574, 0.122, 12.217], [9.646, 9.429, 8.182], [1.666, 3.479, 5.323], [9.0, 7.714, 10.182], [0.365, 2.667, 7.421], [9.14, 1.225, 12.515], [2.614, 5.834, 11.248], [6.63, 6.561, 7.053], [2.725, 1.775, 6.944], [2.504, 6.864, 6.65], [7.392, 6.573, 8.497], [7.41, 9.8, 15.854], [0.816, 1.553, 11.239], [8.472, 10.405, 13.14], [6.426, 0.661, 8.625], [5.733, 0.274, 10.038], [9.962, 2.33, 11.688], [10.016, 9.482, 6.614], [9.395, 3.806, 5.55], [9.313, 2.912, 10.313], [7.394, 5.782, 11.016], [4.774, 9.544, 12.15], [0.58, 0.2, 6.431], [7.251, 10.119, 12.134], [1.262, 1.297, 7.434], [8.175, 3.65, 7.863], [7.003, 2.709, 5.624], [6.776, 3.403, 9.945], [5.048, 5.477, 10.114], [0.353, 3.848, 6.274], [1.536, 0.612, 8.863], [5.041, 6.431, 7.341], [8.328, 9.453, 17.165], [3.737, 4.37, 6.504], [2.702, 5.543, 12.843], [5.783, 1.675, 5.933], [3.136, 2.977, 5.939], [7.143, 2.498, 17.271], [4.432, 2.27, 5.206], [8.054, 0.258, 14.68], [7.929, 3.869, 6.276], [3.479, 5.061, 10.115], [1.292, 0.259, 10.392], [6.676, 9.743, 7.89], [6.801, 7.912, 6.148], [5.627, 1.62, 7.567], [6.175, 0.134, 5.491], [2.037, 10.382, 16.431], [0.434, 5.36, 6.891], [0.163, 8.031, 6.198], [10.175, 8.467, 9.381], [0.354, 9.446, 10.483], [5.619, 3.898, 12.134], [9.351, 9.024, 13.196], [0.928, 6.899, 7.104], [2.892, 5.455, 8.681], [7.207, 5.324, 6.166], [6.073, 9.635, 11.173], [4.142, 3.191, 12.058], [3.507, 3.48, 10.562], [5.086, 6.632, 15.948], [1.534, 3.591, 16.863], [1.576, 0.191, 22.781], [10.32, 8.296, 24.791], [6.834, 6.472, 21.12], [8.624, 5.524, 20.598], [3.323, 1.607, 23.265], [10.219, 7.838, 15.498], [10.14, 3.026, 17.418], [6.825, 0.238, 24.736], [3.025, 8.352, 17.778], [10.321, 6.856, 23.268], [3.882, 6.598, 13.352], [1.475, 1.383, 19.028], [10.287, 2.661, 19.473], [5.072, 7.97, 22.978], [10.318, 6.621, 21.156], [1.588, 9.941, 18.558], [6.747, 1.092, 21.029], [5.073, 9.444, 24.366], [8.584, 5.442, 22.782], [3.323, 0.238, 24.738], [8.57, 7.968, 22.98], [5.146, 1.798, 16.834], [3.521, 1.494, 21.073], [4.016, 1.235, 15.188], [6.819, 8.296, 24.794], [5.072, 2.722, 22.974], [6.824, 5.487, 24.737], [5.073, 4.193, 24.365], [1.49, 5.355, 20.657], [7.451, 8.311, 15.091], [10.326, 5.487, 24.741], [3.323, 5.489, 24.739], [3.324, 8.298, 24.792], [8.584, 0.19, 22.782], [1.575, 5.441, 22.782], [10.325, 0.236, 24.739], [1.503, 6.892, 17.118], [5.15, 3.804, 18.809], [8.573, 2.719, 22.979], [8.454, 3.969, 19.015], [10.232, 1.502, 21.178], [3.415, 6.766, 21.126], [1.572, 7.969, 22.981], [8.833, 3.918, 15.414], [5.222, 5.215, 20.688], [3.321, 6.858, 23.267], [6.82, 6.858, 23.268], [1.573, 9.443, 24.367], [3.217, 2.428, 17.387], [0.39, 8.412, 17.782], [10.276, 4.186, 20.78], [5.078, 0.195, 22.781], [10.325, 3.046, 24.789], [8.573, 9.442, 24.367], [6.821, 3.048, 24.79], [1.576, 2.719, 22.977], [1.575, 4.192, 24.366], [8.78, 0.157, 20.743], [3.325, 3.047, 24.791], [8.565, 1.441, 19.234], [3.215, 2.654, 19.459], [6.822, 1.609, 23.266], [1.875, 6.592, 19.115], [10.298, 9.73, 19.643], [8.576, 4.193, 24.366], [4.898, 0.076, 20.659], [7.901, 9.047, 19.958], [6.879, 2.558, 19.482], [10.324, 1.606, 23.265], [5.074, 5.443, 22.78], [2.885, 9.563, 20.036], [6.104, 0.066, 16.391], [8.27, 3.816, 17.044], [4.357, 9.124, 14.959], [2.465, 7.387, 15.376], [6.769, 3.923, 20.907], [3.23, 4.024, 13.106], [3.086, 10.38, 15.114], [3.358, 4.236, 20.746], [5.114, 1.273, 18.933], [9.065, 8.496, 18.613], [10.142, 3.597, 12.685], [4.887, 6.31, 18.884], [3.06, 5.183, 17.042], [4.989, 5.094, 17.174], [4.026, 7.427, 14.878], [1.068, 3.202, 14.973], [1.295, 5.703, 13.576], [10.407, 4.542, 14.315], [0.532, 5.344, 16.288], [9.039, 7.738, 14.413], [1.55, 3.883, 19.036], [2.51, 10.363, 13.46], [7.124, 5.09, 17.108], [8.848, 6.678, 18.874], [9.115, 6.11, 13.908], [5.241, 8.761, 19.955], [5.154, 3.656, 16.032], [3.702, 7.794, 19.487]]}, "structure_after_r2SCAN": {"cell_angstrom": [10.5, 10.5, 30.0], "elements": "O O O O O Si Si O Si Si Si Si O O O O O O Si O O O Si O Si Si O Si Si O O O O O O Si O O O O Si O O O O Si Si Si O O O Si Si Si O O O O O O O Si O O O Si O O Si Si O O Hf O O O Hf Hf O O O O Hf O O Hf O O Hf O Hf O O O Hf O O O O O Hf Hf O O O O O O O Hf O O O O O O O Hf Hf Hf Hf O O O O O Hf O O Hf Hf O O Hf Hf O O Hf Hf O Hf Hf O O O V O O O O V O O Ta O O O Ta V O O Ta O V O O O O O O O Ta", "tags": "0001110111010010110000111011001110100011000101001010110000100111100011111221121121211121112222111222211222222112111211222111222222121121121112211111111111111111111111111111", "positions_angstrom": [[0.65, 7.372, 8.659], [7.923, 1.244, 8.888], [8.606, 9.774, 5.875], [4.211, 1.622, 12.351], [2.754, 10.385, 10.922], [7.531, 7.094, 10.036], [7.054, 9.508, 6.317], [6.441, 8.212, 10.484], [8.114, 2.826, 9.248], [6.266, 4.647, 10.82], [3.577, 5.791, 7.25], [3.605, 0.129, 12.236], [9.646, 9.429, 8.182], [1.666, 3.479, 5.323], [9.006, 7.72, 10.18], [0.365, 2.667, 7.421], [9.132, 1.218, 12.511], [2.649, 5.84, 11.265], [6.63, 6.561, 7.053], [2.725, 1.775, 6.944], [2.504, 6.864, 6.65], [7.392, 6.573, 8.497], [7.548, 9.787, 15.916], [0.806, 1.561, 11.235], [8.504, 10.39, 13.162], [6.426, 0.661, 8.625], [5.767, 0.274, 10.055], [9.967, 2.34, 11.72], [10.016, 9.482, 6.614], [9.395, 3.806, 5.55], [9.29, 2.935, 10.356], [7.409, 5.781, 11.008], [4.788, 9.538, 12.143], [0.58, 0.2, 6.431], [7.268, 10.068, 12.18], [1.262, 1.297, 7.434], [8.175, 3.65, 7.863], [7.003, 2.709, 5.624], [6.765, 3.407, 9.922], [5.06, 5.48, 10.108], [0.353, 3.848, 6.274], [1.536, 0.612, 8.863], [5.041, 6.431, 7.341], [8.512, 9.494, 17.211], [3.737, 4.37, 6.504], [2.774, 5.548, 12.859], [5.783, 1.675, 5.933], [3.136, 2.977, 5.939], [7.332, 2.481, 17.348], [4.432, 2.27, 5.206], [8.115, 0.253, 14.708], [7.929, 3.869, 6.276], [3.49, 5.065, 10.116], [1.297, 0.269, 10.399], [6.676, 9.743, 7.89], [6.801, 7.912, 6.148], [5.627, 1.62, 7.567], [6.175, 0.134, 5.491], [2.226, 10.376, 16.492], [0.434, 5.36, 6.891], [0.163, 8.031, 6.198], [10.183, 8.471, 9.383], [0.374, 9.443, 10.479], [5.652, 3.9, 12.128], [9.412, 9.031, 13.218], [0.928, 6.899, 7.104], [2.892, 5.455, 8.681], [7.207, 5.324, 6.166], [6.099, 9.628, 11.187], [4.178, 3.19, 12.054], [3.53, 3.484, 10.564], [5.237, 6.583, 15.955], [1.711, 3.581, 16.931], [1.782, 0.189, 22.861], [10.526, 8.294, 24.871], [7.035, 6.473, 21.185], [8.833, 5.547, 20.671], [3.529, 1.605, 23.345], [10.387, 7.876, 15.506], [10.326, 3.022, 17.497], [7.03, 0.236, 24.816], [3.201, 8.327, 17.836], [10.527, 6.854, 23.348], [3.981, 6.572, 13.362], [1.658, 1.379, 19.089], [10.486, 2.658, 19.56], [5.277, 7.968, 23.058], [10.521, 6.631, 21.222], [1.761, 9.943, 18.622], [6.949, 1.09, 21.108], [5.278, 9.442, 24.446], [8.789, 5.44, 22.862], [3.528, 0.236, 24.818], [8.775, 7.966, 23.06], [5.31, 1.78, 16.905], [3.722, 1.49, 21.143], [4.204, 1.21, 15.233], [7.024, 8.294, 24.874], [5.278, 2.72, 23.054], [7.03, 5.485, 24.817], [5.278, 4.191, 24.445], [1.69, 5.348, 20.739], [7.608, 8.292, 15.174], [10.531, 5.485, 24.821], [3.528, 5.486, 24.819], [3.529, 8.296, 24.872], [8.789, 0.188, 22.862], [1.78, 5.438, 22.862], [10.53, 0.234, 24.819], [1.683, 6.882, 17.205], [5.325, 3.805, 18.89], [8.779, 2.717, 23.059], [8.635, 3.987, 19.077], [10.433, 1.496, 21.249], [3.612, 6.775, 21.192], [1.778, 7.967, 23.061], [9.004, 3.921, 15.514], [5.425, 5.222, 20.764], [3.527, 6.856, 23.347], [7.026, 6.856, 23.348], [1.779, 9.441, 24.447], [3.399, 2.406, 17.459], [0.567, 8.414, 17.82], [10.467, 4.196, 20.85], [5.283, 0.193, 22.861], [10.53, 3.044, 24.869], [8.779, 9.44, 24.447], [7.027, 3.046, 24.87], [1.781, 2.717, 23.058], [1.781, 4.19, 24.446], [8.973, 0.159, 20.822], [3.531, 3.045, 24.871], [8.763, 1.454, 19.32], [3.417, 2.658, 19.541], [7.028, 1.607, 23.346], [2.06, 6.582, 19.186], [10.478, 9.731, 19.696], [8.782, 4.19, 24.446], [5.102, 0.08, 20.743], [8.086, 9.062, 20.015], [7.062, 2.549, 19.559], [10.53, 1.604, 23.345], [5.28, 5.441, 22.86], [3.07, 9.563, 20.079], [6.23, 0.015, 16.478], [8.44, 3.814, 17.148], [4.501, 9.101, 14.966], [2.651, 7.324, 15.444], [6.953, 3.915, 20.98], [3.274, 4.019, 13.11], [3.25, 10.373, 15.157], [3.56, 4.236, 20.829], [5.318, 1.274, 19.013], [9.242, 8.514, 18.66], [10.214, 3.563, 12.762], [5.079, 6.317, 18.94], [3.242, 5.152, 17.126], [5.169, 5.09, 17.245], [4.187, 7.396, 14.888], [1.23, 3.198, 15.036], [1.388, 5.721, 13.627], [10.548, 4.521, 14.391], [0.706, 5.341, 16.344], [9.182, 7.738, 14.455], [1.748, 3.876, 19.117], [2.604, 10.373, 13.526], [7.277, 5.076, 17.187], [9.041, 6.695, 18.934], [9.24, 6.102, 13.988], [5.426, 8.768, 20.041], [5.335, 3.634, 16.119], [3.891, 7.8, 19.553]]}, "run_times": ["melt and quench of 2 cells with the learned potential PET-MAD, 64 runs (172 atoms): 1,992 to 7,139 s each on 4 vCPUs (AMD EPYC, Intel Xeon).", "r²SCAN relaxation, 128 runs (172 atoms): 123 to 1,000 s each on 16 vCPUs (AMD EPYC, Intel Xeon).", "HSE06 single point, 4 runs (172 atoms): 624 to 1,039 s each on 16 vCPUs (AMD EPYC, Intel Xeon)."]}